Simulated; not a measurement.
{"formula": "CsLiSO4", "space_group": "Pnma", "property": "refractive index and optical absorption", "method": {"name": "r²SCAN by independent particles, moved to HSE06's gap, without excitons, local fields, phonons or spin–orbit coupling", "program": "dft", "known_error": "In our tests on 54 crystals with direct gaps over 1.2 eV, it missed the refractive index measured below the gap by 3% on average, while Abbe numbers were about a quarter too high, and absorption near the edge was often only half the measured."}, "notes": ["The onsets share the error of HSE06's gap. In our tests on 19 crystals other than halides to which it gave over 6 eV, HSE06 missed the measured gap, mostly an edge of absorption, by 0.65 eV on average, and was usually too narrow.", "The remaining notes are on the crystal's structure and ground state.", "The gap in r²SCAN is typically 20 to 30% too narrow, by our tests."], "values": {"refractive_index_at_long_wavelengths": 1.56, "electronic_permittivity": 2.43, "refractive_index_at_589_nm": 1.57, "birefringence_at_long_wavelengths": 0.008, "birefringence_at_589_nm": 0.009, "abbe_number": 79, "onset_of_direct_absorption_at_1_per_μm_eV": 8.19, "onset_above_band_gap_eV": 1.06, "onset_of_direct_absorption_at_10_per_μm_eV": 8.83, "direct_absorption_at_589_nm_per_μm": 0, "efficiency_of_an_ideal_solar_cell_0.5_μm_thick_by_direct_absorption_percent": 0.0}, "structure": {"cell": {"a": 8.659, "b": 5.456, "c": 9.567}, "sites": [["Cs", "4c", 0.0034, 0.25, 0.2184], ["Li", "4c", 0.3204, 0.25, 0.9171], ["S", "4c", 0.2091, 0.25, 0.5798], ["O", "4c", 0.0391, 0.25, 0.5783], ["O", "4c", 0.2653, 0.25, 0.7255], ["O", "8d", 0.2316, 0.5291, 0.0071]], "relaxed_in": "r²SCAN", "starting_structure": "a measured one from the Crystallography Open Database"}, "ground_state": {"method": "r²SCAN", "program": "dft", "energy_above_hull_meV_per_atom": 0, "magnetic_order": "none"}, "notes_on_the_results": {"notes": ["Every transition is moved up by 1.02 eV, which makes the least direct gap 7.13 eV, as in HSE06. That is also its band gap.", "The transition across r²SCAN's least direct gap, at Γ, is forbidden or nearly so: its Kane energy 2|p|²/m is under 0.01 eV. The first transition at that point whose mean Kane energy is 1 eV or more lies 1.89 eV higher.", "Direct absorption that is under 1 per μm, but can still matter in a thick piece, begins at the least direct gap of 7.13 eV.", "Some polarisation reaches 1 per μm at 8.12 eV, and at 8.45 eV all of them do, a spread of 0.33 eV. By axis, it is first reached at 8.45 eV along a, 8.12 eV along b and 8.14 eV along c.", "Up to 14 eV, the mean ε₂, smoothed, has a peak of 3.4 at 11.4 eV."]}, "run_times": {"this_property": ["HSE06 single point with band energies (28 atoms, 18 k-points, bands at 6 k-points): 35 s on 16 vCPUs (AMD EPYC).", "r²SCAN single point with independent-particle optics, 2 runs (28 atoms, 54 k-points): 32 s (1 k-point for the optics, 62 empty bands) and 14 min (99 empty bands) on 4 vCPUs (AMD EPYC).", "Together these used 66 vCPU-minutes."]}}